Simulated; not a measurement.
{"formula": "C10H14Cl2N4OZn", "space_group": "P-1", "property": "refractive index and optical absorption", "method": {"name": "r²SCAN+rVV10 by independent particles, moved to HSE06's gap, without excitons, local fields, phonons or spin–orbit coupling", "program": "dft", "known_error": "In our tests on three crystals of molecules or rare-gas atoms the refractive index was 6 to 9% too high, partly because their relaxed cells are denser than the measured ones."}, "notes": ["Local fields, which are strong in a molecule or a molecular ion, would lower the index most along its bonds, and can halve the birefringence, though they hardly changed a carbonate's.", "The onsets rest on HSE06's gap, which is too narrow in such crystals, and leave out excitons, which lower a real edge and so take back much of that error, or reverse it. In our two tests, that gap lay 0.3 and 0.4 eV above the measured edge of absorption.", "Coordinates of k are in the reciprocal axes of the conventional cell.", "The remaining notes are on the crystal's structure and ground state.", "In a crystal of molecules, the gap in r²SCAN+rVV10 was typically 35 to 45% narrower than by G₀W₀ in our tests."], "structure": {"cell": {"a": 7.185, "b": 8.597, "c": 11.893, "alpha": 106.88, "beta": 102.27, "gamma": 101.28}, "sites": [["Zn", "2i", 0.1394, 0.3258, 0.3978], ["C", "2i", 0.0394, 0.744, 0.0446], ["C", "2i", 0.0721, 0.7881, 0.1704], ["C", "2i", 0.1409, 0.852, 0.9967], ["C", "2i", 0.2046, 0.9426, 0.2493], ["C", "2i", 0.2364, 0.9889, 0.3828], ["C", "2i", 0.2749, 0.0045, 0.0753], ["C", "2i", 0.2856, 0.3321, 0.6348], ["C", "2i", 0.3059, 0.0512, 0.2012], ["C", "2i", 0.3337, 0.5285, 0.8358], ["C", "2i", 0.4342, 0.2655, 0.8149], ["O", "2i", 0.3003, 0.1786, 0.5713], ["N", "2i", 0.2233, 0.4272, 0.577], ["N", "2i", 0.2321, 0.8696, 0.433], ["N", "2i", 0.2641, 0.1498, 0.443], ["N", "2i", 0.3334, 0.3647, 0.7561], ["H", "2i", -0.0061, 0.7045, 0.2081], ["H", "2i", 0.0658, 0.3745, 0.0175], ["H", "2i", 0.1143, 0.8184, 0.8984], ["H", "2i", 0.2288, 0.5453, 0.6297], ["H", "2i", 0.2291, 0.7507, 0.383], ["H", "2i", 0.2015, 0.5639, 0.8005], ["H", "2i", 0.2391, 0.8938, 0.5228], ["H", "2i", 0.3333, 0.5197, 0.9253], ["H", "2i", 0.3557, 0.0874, 0.0379], ["H", "2i", 0.3689, 0.2489, 0.8871], ["H", "2i", 0.412, 0.1689, 0.2626], ["H", "2i", 0.4146, 0.1413, 0.75], ["H", "2i", 0.4075, 0.67, 0.1453], ["H", "2i", 0.4656, 0.6267, 0.8463], ["Cl", "2i", 0.1851, 0.8188, 0.6886], ["Cl", "2i", 0.234, 0.4751, 0.2862]], "relaxed_in": "r²SCAN+rVV10", "starting_structure": "a measured one from the Crystallography Open Database"}, "values": {"refractive_index_at_long_wavelengths": 1.72, "electronic_permittivity": 2.95, "refractive_index_at_589_nm": 1.75, "refractive_index_at_589_nm_by_polarisation": {"at 11° from a": 1.6, "at 21° from b": 1.79, "nearly perpendicular to the ab plane": 1.86}, "birefringence_at_long_wavelengths": 0.234, "birefringence_at_589_nm": 0.262, "abbe_number": 29, "onset_of_direct_absorption_at_1_per_μm_eV": 4.76, "onset_above_band_gap_eV": 0.0, "onset_of_direct_absorption_at_10_per_μm_eV": 4.78, "direct_absorption_at_589_nm_per_μm": 0, "efficiency_of_an_ideal_solar_cell_0.5_μm_thick_by_direct_absorption_percent": 0.0}, "ground_state": {"method": "r²SCAN+rVV10", "program": "dft", "energy_above_hull_meV_per_atom": 216, "magnetic_order": "none"}, "notes_on_the_results": {"notes": ["Every transition is moved up by 0.95 eV, which makes the least direct gap 4.76 eV, as in HSE06. That is also its band gap.", "The transition across r²SCAN+rVV10's least direct gap, at the zone-boundary point k = (0.5, 0, −0.5), is weak: its Kane energy 2|p|²/m is 0.67 eV, as a mean over polarisations. That is summed over the 2 transitions within about 0.03 eV of the lowest. The first transition at that point whose mean Kane energy is 1 eV or more lies 0.81 eV higher. But absorption is strong just above that gap, so the transition across the least direct gap doesn't describe the edge.", "Some polarisation reaches 1 per μm at 4.76 eV, and at 4.99 eV all of them do, a spread of 0.22 eV. The first polarisation lies at 49° from c and the last at 46° from a, 90° apart.", "Up to 12 eV, the mean ε₂, smoothed by 0.1 eV, has peaks of 2.1 at 4.9 eV, 3.1 at 5.6 eV, 2.7 at 6.5 eV and 1.3 at 7.8 eV."]}, "run_times": {"this_property": ["HSE06 single point with band energies (64 atoms, 12 k-points, bands at 7 k-points): 23 s on 32 vCPUs (Intel Xeon).", "r²SCAN+rVV10 single point with independent-particle optics (64 atoms, 36 k-points, 264 bands, k·p interpolation between the k-points): 1.7 min on 16 vCPUs (Intel Xeon).", "r²SCAN+rVV10 single point with independent-particle optics (64 atoms, 36 k-points, 1 k-point for the optics, 98 empty bands): 50 s on 16 vCPUs (Intel Xeon).", "Together these used 53 vCPU-minutes."]}}